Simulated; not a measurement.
{"title": "Diffusion of Mo through CuAl₂, by Al vacancies", "series": ["Guests in CuAl₂, on the Al site", "Mo in intermetallic compounds, on a host atom's site"], "method": "Plane-wave PAW DFT in our DFT code, in a neutral periodic cell of the ideal crystal, of fixed size, at 0 K, with no zero-point energy or spin–orbit coupling. The learned potential PET-MAD-S 1.6 proposed starting structures, and gives none of the values. r²SCAN relaxed them with quicker settings: a 2×2×2 k-mesh, a smearing of 0.2 eV, coarser grids, larger cores for a host's late metals, and plane waves that fade out around 390 eV. r²SCAN's energies are single points at those structures, on a 6×6×5 mesh (interpolated from a coarser one) with that cutoff at 450 eV and a search for lower electronic and magnetic states, and are extrapolated from a smearing of 0.1 eV to none. PBEsol, RPBE and optB86b-vdW gave single points on the coarse mesh, with spin only where r²SCAN has moments and with those structures stretched to each one's own lattice, and take r²SCAN's correction for the mesh.", "search": "The potential found 16 forms and tried 111 paths between them. r²SCAN then made 19 relaxations, screened the saddles that could matter by single points, and made 9 climbing-image elastic bands, from bent starts. No saddle's vibrations were calculated. The search allows one vacancy, within 5.6 Å of the guest, and at most one host atom on a wrong site, so it leaves out clusters of vacancies. This is diffusion through the perfect lattice, while in a real film grain boundaries are often much faster.", "definitions": "The migration barrier is the highest saddle of the lowest path found on which the guest can travel without end, over the defect's lowest form. The pair has to travel as a whole, so the vacancy must also get round the guest, or leave it and come back. A binding energy is positive where the two attract. The activation energies are the highest saddle over the lone guest on its site, with and without the cost of making the vacancy, and hold at low temperature while few guests are paired. But where a vacancy costs less than the binding energy, most guests on these sites are paired in equilibrium, so the one with equilibrium vacancies counts from the pair, and equals the migration barrier. Clusters aren't allowed for. A guest that prefers another sort of site has to pay that difference too. A removed host atom goes to a reservoir at either of two limits. Each is where the host meets that pure element (face-centred cubic Cu; face-centred cubic Al) or, if that comes first, where the other element's vacancies cost nothing. Each method has its own limits, which are named as in r²SCAN. These are outer bounds, which ignore antisites, the host's other compounds and any that the guest would form. A relaxation volume is by how much the defect would swell the crystal at a fixed shape (which the bulk modulus also assumes), and directions are on the conventional cell's three axes.", "known_errors": "Against measurements, the main method's activation energies with equilibrium vacancies, taken at a pure element's chemical potential or midway between the two and not at these records' narrower limits, were 51% off on average (2.25 eV, and at worst 101% too high, for Mo in MoSi₂) for 10 cases in TiC, ZrC, NbC, NiAl, MoSi₂, TiSi₂, CoSi₂ and TiN, and 9 were too high. That misses our mark for the values. The other functionals erred alike. The cell's size and the search's limits explain a part. The rest, which wasn't tested, is probably that real samples are off stoichiometry, and diffuse by clusters of defects or along boundaries. So diffusion in a real film may be many decades faster. The barrier wasn't checked apart from the other terms. In tests, a final mesh 1.6 times as dense moved 9 barriers by 0.01 eV on average (0.4% of their size, and 0.03 eV at most), and 21 vacancies' formation energies by 0.03 eV on average (1.4% of their size, and 0.13 eV at most). Cells of twice the size moved 14 barriers by 0.09 eV on average (3.0% of their size, and 0.39 eV at most), and 12 vacancies' formation energies by 0.07 eV on average (2.3% of their size, and 0.29 eV at most). VASP in our DFT code's place moved 7 barriers by 0.01 eV on average (0.3% of their size, and 0.02 eV at most), and 4 vacancies' formation energies by 0.01 eV on average (0.3% of their size, and 0.02 eV at most). The search can miss a lower path or form. Of 53 routes that a test searched again, twice as hard and with other potentials, 4 ended with a saddle or a resting form over 0.1 eV lower, and 2 with one that much higher, by up to 23% of the barrier. Binding energies are less sure in proportion. The denser mesh moved 7 of them by 0.03 eV on average (9% of their size, and 0.06 eV at most), and the larger cells moved 10 by 0.04 eV (10%, and 0.14 eV at most).", "host": {"name": "CuAl₂", "structure": "the θ phase", "space_group": "I4/mcm (140)", "r²SCAN lattice constants, Å": [6.001, 6.001, 4.801], "r²SCAN bulk modulus, GPa": 114, "supercell": "96 sites, at least 12 Å from their images", "formation energy, eV per atom": {"r²SCAN": -0.16, "PBEsol": -0.17, "RPBE": -0.15, "optB86b-vdW": -0.16}, "r²SCAN mean Bader charges, e": {"Cu": -2.1, "Al": 1.06}, "r²SCAN chemical potentials, in eV from the pure elements'": {"Cu-rich": {"Cu": 0.0, "Al": -0.24}, "Al-rich": {"Cu": -0.48, "Al": 0.0}}}, "values": {"migration barrier, eV": {"r²SCAN": 1.46, "PBEsol": 1.28, "RPBE": 1.22, "optB86b-vdW": 1.21}, "vacancy's formation energy, eV": {"against pure Al": {"r²SCAN": 1.32, "PBEsol": 1.5, "RPBE": 1.3, "optB86b-vdW": 1.39}, "Cu-rich": {"r²SCAN": 1.09, "PBEsol": 1.24, "RPBE": 1.07, "optB86b-vdW": 1.16}, "Al-rich": {"r²SCAN": 1.32, "PBEsol": 1.5, "RPBE": 1.3, "optB86b-vdW": 1.39}}, "activation energy with equilibrium vacancies, eV": {"Cu-rich": {"r²SCAN": 2.05, "PBEsol": 2.08, "RPBE": 1.87, "optB86b-vdW": 1.94}, "Al-rich": {"r²SCAN": 2.28, "PBEsol": 2.34, "RPBE": 2.1, "optB86b-vdW": 2.18}}, "binding energy of the lowest pair, eV": {"r²SCAN": 0.5, "PBEsol": 0.44, "RPBE": 0.42, "optB86b-vdW": 0.42}, "activation energy at a fixed concentration of vacancies, eV": {"r²SCAN": 0.96, "PBEsol": 0.84, "RPBE": 0.8, "optB86b-vdW": 0.79}, "r²SCAN binding energy of a pair 4.88 Å apart, partly with the quicker settings, eV": 0.02, "the path's highest hop that moves the guest": {"in which": "the guest moves 3.25 Å", "its top over the lowest pair, eV": {"r²SCAN": 1.46, "PBEsol": 1.28, "RPBE": 1.22, "optB86b-vdW": 1.21}}, "directions": "That barrier is for travel within the (1 1 0) plane or any equivalent. A vacancy that goes further than 5.6 Å from the guest wasn't tried, and might open more directions at that barrier.", "migration barrier in all three dimensions (an upper bound), eV": {"r²SCAN": 2.77, "PBEsol": 2.83, "RPBE": 2.43, "optB86b-vdW": 2.62}, "agreement": "r²SCAN, PBEsol, RPBE and optB86b-vdW put the migration barrier from 1.21 to 1.46 eV, a spread of 17% of r²SCAN's value."}, "rates": {"about": "Each is log₁₀ of a rate in s⁻¹, as ν exp(−E/kT) with that functional's energy. ν is 1.9 THz, the frequency in a sine-shaped well of the limiting hop's r²SCAN height, length and mass. That leaves out the entropy and the number of equivalent hops, which can add two or more decades, and an error of 0.1 eV is 0.75 decades at 400 °C.", "one pair's passages over the highest saddle": {"100 °C": {"r²SCAN": -7.4, "PBEsol": -5.0, "RPBE": -4.2, "optB86b-vdW": -4.1}, "400 °C": {"r²SCAN": 1.4, "PBEsol": 2.7, "RPBE": 3.2, "optB86b-vdW": 3.2}, "800 °C": {"r²SCAN": 5.4, "PBEsol": 6.3, "RPBE": 6.6, "optB86b-vdW": 6.6}}}, "the lowest form, in r²SCAN": {"form": "The guest lies off the sites, 1.34 Å from the nearest. Empty sites: Al (1.3 Å from the guest), Al (1.4 Å from the guest).", "guest's nearest atoms' distances, Å": {"Al": [2.77, 2.77, 2.77, 2.78, 2.89, 2.89], "Cu": [3.18, 3.18, 3.18, 3.18, 3.19, 3.19, 3.19, 3.19]}, "guest's Bader charge, e": -0.13, "guest's Bader volume, Å³": 21.9, "guest's moment, μB": 0.94, "relaxation volume, Å³": -13.6, "atoms around the guest (x y z from it, Å)": "Al 0.95 0.96 -2.43; Al -0.96 -0.95 -2.43; Al -0.96 -0.95 2.43; Al 0.95 0.96 2.43; Al -2.05 -2.03 0.00; Al 2.03 2.05 0.00; Cu 2.95 0.01 -1.18; Cu -0.01 -2.95 -1.18; Cu -0.01 -2.95 1.18; Cu 2.95 0.01 1.18; Cu 0.00 2.96 -1.18; Cu 0.00 2.96 1.18; Cu -2.96 0.00 -1.18; Cu -2.96 0.00 1.18"}, "the highest saddle, in r²SCAN": {"on a hop in which": "the guest moves 3.25 Å", "guest's nearest atoms' distances, Å": {"Cu": [2.5, 2.5, 3.21, 3.21, 3.21, 3.21], "Al": [2.73, 2.73, 2.73, 2.73, 3.07, 3.07]}, "guest's Bader charge, e": -0.4, "guest's Bader volume, Å³": 21.7, "guest's moment, μB": 0.0, "relaxation volume, Å³": -7.7, "atoms around the guest (x y z from it, Å)": "Cu -1.77 -1.77 0.00; Cu 1.77 1.77 0.00; Al -2.42 0.44 1.18; Al -0.44 2.42 1.18; Al 2.42 -0.44 -1.18; Al 0.44 -2.42 -1.18; Al -2.00 2.00 -1.18; Al 2.00 -2.00 1.18; Cu 1.51 1.59 -2.34; Cu -1.59 -1.51 -2.34; Cu 1.59 1.51 2.34; Cu -1.51 -1.59 2.34; Al 0.38 -0.38 -3.25; Al -0.38 0.38 3.25"}, "path": {"about": "Energies here are r²SCAN's with the quicker settings, over form A, which is the lowest with the final ones. These hops can be repeated without end, and each round advances the guest by 2.4 Å along [0 0 1] on average.", "forms": {"A": {"energy, eV": 0.0, "form": "The guest lies off the sites, 1.34 Å from the nearest. Empty sites: Al (1.3 Å from the guest), Al (1.4 Å from the guest)."}, "B": {"energy, eV": 0.29, "form": "The guest lies off the sites, 0.92 Å from the nearest. Empty or shared sites: Al (0.9 Å from the guest), Al (1.8 Å from the guest), Al (4.1 Å from the guest). An atom of Al (2.5 Å from the guest) lies off the sites, 2.41 Å from an atom of Cu."}, "C": {"energy, eV": 0.42, "form": "The guest is on a site of Al, 0.33 Å from its centre. Empty site: Al (5.4 Å from the guest)."}, "D": {"energy, eV": 0.49, "form": "The guest is on a site of Al, 0.34 Å from its centre. Empty site: Al (4.8 Å from the guest)."}, "E": {"energy, eV": 0.67, "form": "The guest is on a site of Al, 0.29 Å from its centre. Empty site: Al (3.0 Å from the guest)."}}, "hops": [{"from": "A", "to": "B", "in which": "an atom of Al moves 2.04 Å", "top, eV": 0.41}, {"from": "B", "to": "C", "in which": "an atom of Al moves 2.62 Å", "top, eV": 0.91}, {"from": "C", "to": "D", "in which": "an atom of Al moves 2.72 Å", "top, eV": 0.99}, {"from": "D", "to": "E", "in which": "an atom of Al moves 2.71 Å", "top, eV": 1.23}, {"from": "E", "to": "E", "in which": "the guest moves 3.25 Å", "top, eV": 1.46}, {"from": "E", "to": "D", "in which": "an atom of Al moves 2.71 Å", "top, eV": 1.23}, {"from": "D", "to": "C", "in which": "an atom of Al moves 2.72 Å", "top, eV": 0.99}, {"from": "C", "to": "B", "in which": "an atom of Al moves 2.62 Å", "top, eV": 0.91}, {"from": "B", "to": "A", "in which": "an atom of Al moves 2.04 Å", "top, eV": 0.41}]}, "run_times": ["r²SCAN relaxation of the perfect supercell, in our DFT code (96 atoms): 31 s on 16 vCPUs (AMD EPYC).", "r²SCAN single points at the full cutoff, on the fine mesh with a search for lower electronic states, and on the coarse mesh, in our DFT code, 7 runs (95 to 96 atoms): 381 to 633 s each on 16 vCPUs (AMD EPYC, Intel Xeon).", "single points in PBEsol, RPBE, optB86b-vdW, in our DFT code, 4 runs (95 to 96 atoms): 53 to 1,824 s each on 8 vCPUs (AMD EPYC).", "relaxations of a reference crystal or molecule in each functional, in our DFT code, 8 runs (1 to 6 atoms): 5 to 119 s each on 8 vCPUs (AMD EPYC).", "a search for forms and paths with the learned potential PET-MAD-S 1.6, which only proposes structures (95 atoms): 1,097 s on 8 vCPUs (AMD EPYC).", "a stretch of the search for the lowest path, which is many r²SCAN relaxations and elastic bands, in our DFT code, 4 runs (95 atoms): 32 to 3,440 s each on 16 vCPUs (AMD EPYC, Intel Xeon).", "a search for single sites' forms with the learned potential PET-MAD-S 1.6, which only proposes structures, 2 runs (95 to 96 atoms): 116 to 171 s each on 4 vCPUs (AMD EPYC, Intel Xeon).", "r²SCAN relaxations of one site, in our DFT code, 2 runs (95 to 96 atoms): 47 to 90 s each on 8 vCPUs (AMD EPYC)."]}